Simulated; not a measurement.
{"formula": "CrSi2", "space_group": "P6_222", "property": "point defect", "of": {"defect": "Sb on Si's site"}, "method": {"name": "r²SCAN supercell at one k-point, searched from several starting structures in PBEsol, corrected for its size, and set against HSE06's band edges", "program": "VASP 6.6.1, with our DFT code for the band edges and the permittivity, and pydefect 0.10.1 for the correction", "known_error": "Twenty donors' levels were 0.15 eV from measured ones on average, but the seven deeper than 0.1 eV were 0.4 off and the worst 1.4; formation energies were 0.5 eV off for Schottky and Frenkel pairs, nearly all in halides, and a like calculation of neutral oxygen vacancies was 0.8 eV off."}, "notes": ["Charges from +1 to −1 were calculated, in a supercell of 72 atoms whose images lie 9.9 Å apart. There, at one mean-value k-point, away from Γ, VASP relaxed seven defect structures with PBEsol, and then, with r²SCAN, the best at each charge that the defect held. A relaxation stops, often at its first step in the second functional, once it is predicted to gain under 4 meV more in the first or 8 meV in the second, and that gain is counted. One that runs out of steps may have up to 50 meV left. The size correction (after Kumagai and Oba) uses a static permittivity of 49 to 56 by axis.", "Only the nearest neighbours are listed, so longer bonds may be left out.", "The remaining notes are on the crystal's structure and ground state.", "A real form can lie above another if it is made at high pressure or temperature. DFT can also misrank two forms, as r²SCAN puts rutile above anatase, and hcp Co above bcc.", "r²SCAN puts the magnetic metals Cr, Fe and Co too low in energy beside many of their compounds, so one that has been made can seem unstable, most of all where that element is among its competing phases.", "In an intermetallic compound, boride, carbide or silicide of a transition metal, the gap in r²SCAN can be too wide as well as too narrow."], "caution": "Some of these results are doubtful; see the notes after them.", "values": {"host_band_gap_eV": 1.38, "stable_charges": [1, 0], "further_charges_may_be_stable": true, "transition_levels": [{"charges": "+1/0", "above_valence_band_eV": null, "below_conduction_band_eV": null}], "formation_energy_with_fermi_level_at_valence_band_top_eV": {"+1": 2.56, "0": null}, "formation_energy_with_fermi_level_in_mid_gap_eV": 3.25, "growth_for_these_energies": {"favours_the_defect": "most", "chemical_potentials_from_elements_at_0_K_eV": {"Sb": 0.0, "Si": -0.22}, "in_equilibrium_with": ["elemental Sb", "solid CrSb from the Materials Project"]}, "unpaired_electrons": {"+1": 0, "0": 1}}, "structure": {"cell": {"a": 4.365, "c": 6.314}, "sites": [["Cr", "3c", 0.5, 0, 0], ["Si", "6i", 0.1662, 0.3324, 0]], "relaxed_in": "r²SCAN", "starting_structure": "a measured one from the Crystallography Open Database"}, "ground_state": {"method": "r²SCAN", "program": "our DFT code", "energy_above_hull_meV_per_atom": 21, "magnetic_order": "none"}, "notes_on_the_results": {"notes": ["Aligned by the mean electrostatic potential, HSE06's valence-band top lies 0.40 eV below r²SCAN's, and its conduction-band bottom 0.38 eV above r²SCAN's, whose gap is 0.60 eV with the supercell's settings. Unless it is said below, a deep level stays put while those edges move, so its depth changes by that edge's shift.", "At a charge of 0 the electron has a wide orbital made of the band's own states, so that electron's energy is counted from the conduction-band bottom, and moves with it from r²SCAN to HSE06. It isn't clear whether one of its orbitals shifts with a band edge from r²SCAN to HSE06, which leaves its donor level (between 0.02 and 0.41 eV below the conduction-band bottom) unsettled.", "At a charge of +1, it has 5 Cr at 2.51 to 2.59 Å and 9 Si at 2.58 to 3.06 Å, where Si had 5 Cr at 2.45 to 2.52 Å and 9 Si at 2.45 to 3.04 Å. At a charge of 0, with one unpaired electron and 65% of the atoms' spin on two Cr, it has 5 Cr at 2.53 to 2.61 Å and 9 Si at 2.58 to 3.06 Å, where Si had 5 Cr at 2.45 to 2.52 Å and 9 Si at 2.45 to 3.04 Å.", "These numbers aren't settled, and are only for information. With the Fermi level at the valence-band top, the formation energy came out at 3.92 eV at a charge of 0. Counted from the valence-band top, the runs put the level (+1/0) at 1.35 eV.", "The remaining notes are on the crystal's structure and ground state.", "The crystal lies 21 meV per atom above another structure of this formula, one from the Materials Project in space group I4/mmm."]}, "run_times": {"this_property": ["Our DFT code, r²SCAN single point (9 atoms, 108 k-points): 5 s on 4 vCPUs (AMD EPYC).", "Our DFT code, HSE06 single point with band energies (9 atoms, 180 k-points, bands at 2 k-points): 39 s on 16 vCPUs (AMD EPYC).", "Our DFT code, r²SCAN single point with band energies (9 atoms, 245 k-points, bands at 4 k-points): 5 s on 4 vCPUs (AMD EPYC).", "Our DFT code, r²SCAN DFPT Γ-point phonons, permittivity and Born charges with their ground state (9 atoms, 486 k-points, 486-point k-mesh for the density and further k-points of its own for the field's response): 30 s on 16 vCPUs (AMD EPYC).", "pydefect, finite-size charge corrections, 6 runs: 2 s each on 4 vCPUs (AMD EPYC), summing to 12 s.", "Its runs, timed or not, include those on the perfect crystal, and any on an element, but not those behind its hull of competing phases."]}}